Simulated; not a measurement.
{"formula": "Ti6FeRh", "space_group": "I4/mmm", "property": "a calculation that gave no result", "of": {"calculation": "the spins' linear response", "settings": {"transition": "Curie", "functional": "r2SCAN"}}, "method": {"name": "the spins' linear response, for the crystal as relaxed in r²SCAN", "program": "dft"}, "notes": ["The remaining notes are on the crystal's structure and ground state.", "r²SCAN puts the magnetic metals Cr, Fe and Co too low in energy beside many of their compounds, so one that has been made can seem unstable, most of all where that element is among its competing phases.", "r²SCAN can give a metal moments that are too large, or that the real one lacks, and can choose the wrong order."], "structure": {"cell": {"a": 4.319, "c": 13.376}, "sites": [["Ti", "4e", 0, 0, 0.2475], ["Ti", "8g", 0, 0.5, 0.1125], ["Fe", "2a", 0, 0, 0], ["Rh", "2b", 0, 0, 0.5]], "relaxed_in": "r²SCAN", "starting_structure": "a calculated one from the Alexandria database"}, "ground_state": {"method": "r²SCAN", "program": "dft", "energy_above_hull_meV_per_atom": 68, "magnetic_order": "ferrimagnetic"}, "notes_on_the_results": {"notes": ["The calculation in r²SCAN gave no ordering temperature. The response couldn't be completed, as happens where a moment dies on the finer mesh or the state is unstable, so there are no values."]}, "run_times": {"this_calculation": ["r²SCAN single point (8 atoms, 147 k-points, spin-polarised, light settings): 7 s on 4 vCPUs (Intel Xeon).", "r²SCAN single point with exchange couplings, stopped by an error (8 atoms, 864 k-points, spin-polarised): 2.2 min on 16 vCPUs (AMD EPYC).", "Together these used 36 vCPU-minutes."]}}